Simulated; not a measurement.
{"formula": "HfOS", "space_group": "P2_13", "property": "piezoelectric response", "method": {"name": "r²SCAN, from the Berry phases and stresses of strained cells, the Born charges and the vibrations at Γ, at 0 K", "program": "dft", "known_error": "In our tests of r²SCAN on three crystals like wurtzite, d₃₃ was 2 to 20% from the measured one, and a soft crystal's coefficients, or those whose electrons' and atoms' parts largely cancel, can be much further off."}, "notes": ["The coefficients are the independent ones of one domain, in Voigt's notation, with x along a and y in the plane of a and b. e is for a held strain, and d for a free crystal.", "The values leave out spin–orbit coupling.", "The remaining notes are on the crystal's structure and ground state.", "The gap in r²SCAN is typically 20 to 30% too narrow, by our tests.", "With spin–orbit coupling a gap in r²SCAN is usually too narrow, so it needn't be nearer the real one than the gap without."], "caution": "The crystal's structure or ground state is in some doubt; see the notes after the results.", "values": {"largest_longitudinal_e_C_per_m2": 0.72, "largest_longitudinal_d_pC_per_N": 5.5, "largest_shear_d_pC_per_N": 9.4, "size_of_hydrostatic_d_pC_per_N": 0.0, "largest_longitudinal_g_mV_m_per_N": 38.4, "largest_thickness_coupling_k2_percent": 1.6, "largest_shear_thickness_coupling_k2_percent": 4.1, "largest_clamped_film_e31f_C_per_m2": 0.74, "largest_harvesting_figure_GPa": 3.9, "e_C_per_m2": {"e14": -0.62}, "d_pC_per_N": {"d14": -9.4}, "elastic_constants_GPa": {"C11": 236, "C12": 109, "C44": 65.9}}, "structure": {"cell": {"a": 5.681}, "sites": [["Hf", "4a", 0.32, 0.32, 0.32], ["O", "4a", 0.9048, 0.9048, 0.9048], ["S", "4a", 0.5812, 0.5812, 0.5812]], "relaxed_in": "r²SCAN", "starting_structure": "a calculated one from the Materials Project"}, "ground_state": {"method": "r²SCAN", "program": "dft", "energy_above_hull_meV_per_atom": 0, "magnetic_order": "none"}, "notes_on_the_results": {"notes": ["The longitudinal e is largest in size along [111], at −0.72 C/m². Of that, −0.28 comes from the electrons with the atoms held, and −0.44 from the atoms' shifts, to which the vibration at 237 cm⁻¹ (45% S, 32% O and 24% Hf, by kinetic energy) gives −0.28.", "A plate's most nearly longitudinal thickness vibration has a coupling k² of up to 1.6%, with the plate's normal along [111]. Along it, the static permittivity with the cell held is 15.4, and the stiffness against stretching is 239 GPa. A shear thickness vibration's k² is up to 4.1%, with the normal along (x, y, z) = (0.71, 0.00, 0.71). Its motion is along (x, y, z) = (0.00, 1.00, 0.00), with an e of 0.62 C/m² in size and a stiffness at zero field of 65.9 GPa. The static permittivity along that normal is 15.4.", "In a film that its substrate holds in the plane, the transverse coefficient e₃₁,f, which is the charge on its faces for a stretch in the plane, is up to 0.74 C/m² in size, with the film's normal along (x, y, z) = (0.46, 0.46, 0.75). With that normal, e₃₁,f is +0.74 C/m² for a stretch along (x, y, z) = (0.71, −0.71, 0.00), against +0.41 for one across that. Of the +0.74, +0.29 comes from the electrons with the atoms held, and +0.45 from the atoms' shifts, to which the vibration at 237 cm⁻¹ (45% S, 32% O and 24% Hf, by kinetic energy) gives +0.29. The harvesting figure e₃₁,f²/ε is up to 3.9 GPa, with the normal along (x, y, z) = (0.47, 0.47, 0.75), where the film's relative permittivity is 15.7.", "In size, the largest longitudinal d is 5.5 pC/N, along [111]. The largest voltage coefficient g of a plate with electrodes on its faces, which is d over the free crystal's permittivity, both along its normal, is 38.4 mV m/N, along [111]. The largest shear coefficient of any cut is 9.4 pC/N in size, with the field along [001], and the shear in the plane normal to the field. The crystal isn't polar, so an equal pressure on all sides gives no polarisation.", "The remaining notes are on the crystal's structure and ground state.", "Learned potentials relaxed some other structures of this formula and put them higher, and DFT didn't calculate them, so one may still be lower."]}, "run_times": {"this_property": ["r²SCAN DFPT Γ-point phonons, permittivity and Born charges with their ground state (12 atoms, 54 k-points, 54-point k-mesh for the density and further k-points of its own for the field's response): 19 s on 16 vCPUs (AMD EPYC).", "r²SCAN single point with Berry-phase polarisation, 3 runs (12 atoms, 5×5×5 k-mesh): 22 to 49 s each on 4 vCPUs (AMD EPYC), summing to 2.0 min.", "Together these used 13 vCPU-minutes."]}}